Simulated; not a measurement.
{"formula": "FeV2O4", "space_group": "Fd-3m", "property": "the elastic constants, and the bulk, shear and Young's moduli", "method": {"name": "small strains, starting from the crystal as relaxed in r²SCAN+D3", "program": "our DFT code", "run_in": "r²SCAN+D3", "as_run": ["Our DFT code strained the relaxed crystal, in r²SCAN+D3."], "in_general": "The cell is strained slightly along each independent direction, its atoms are relaxed, and the elastic constants are read from the stresses, in the ground state's own method and magnetic order. The moduli are Hill's means for a dense polycrystal at 0 K. They say how a perfect crystal gives at first, and nothing of when it yields or breaks. Our DFT code, VASP or ABINIT gives the forces and stresses, and our own scripts fit the constants to them. Outside our DFT code they also relax the atoms, and they correct VASP's stress for its cutoff."}, "notes": ["Our DFT code strained the relaxed crystal, in r²SCAN+D3."], "caution": "Some of these results are doubtful; see the notes after them.", "structure": {"origin_choice": 2, "cell": {"a": 8.349}, "sites": [["Fe", "8a", 0.125, 0.125, 0.125], ["V", "16d", 0.5, 0.5, 0.5], ["O", "32e", 0.2565, 0.2565, 0.2565]], "relaxed_in": "r²SCAN+D3", "starting_structure": "a measured one from the Crystallography Open Database"}, "values": {"bulk_modulus_in_GPa": 210, "shear_modulus_in_GPa": 66, "Young's_modulus_in_GPa": 180}, "notes_on_the_results": {"notes": ["Elastic constants in GPa (atoms relaxed under strains of about 1%, averaged over magnetic domains): C₁₁ = 292, C₁₂ = 170, C₄₄ = 70.2.", "A polycrystal, by Hill's mean: bulk modulus 210 GPa, shear modulus 66.4 GPa, Young's modulus 180 GPa, Poisson's ratio 0.36."], "on_the_method": {"caveats": ["D3's coefficients change steeply with this crystal's size, which may have given it a false cell, energy, modulus or magnetic order."]}}, "run_times": {"this_calculation": ["Our DFT code, r²SCAN+D3 relaxation in a fixed cell for the elastic constants, 5 runs (14 atoms, 12×12×12 k-mesh, spin-polarised): from 94 s (1 step) to 14 min (5 steps) on 16 vCPUs, summing to 40 min."]}}